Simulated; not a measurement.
{"formula": "La2MoO6", "space_group": "I4_1/acd", "property": "point defect", "of": {"defect": "interstitial La"}, "method": {"name": "r²SCAN supercell at one k-point, searched from several starting structures in PBEsol, corrected for its size, and set against HSE06's band edges", "program": "VASP 6.6.1, with our DFT code for the band edges and the permittivity, and pydefect 0.10.1 for the correction", "known_error": "This sort of defect wasn't checked systematically, but donors' levels deeper than 0.1 eV were 0.4 eV from measured ones on average, and anion vacancies' 0.6 eV; formation energies were 0.5 eV off for Schottky and Frenkel pairs, nearly all in halides, and a like calculation of neutral oxygen vacancies was 0.8 eV off."}, "notes": ["Charges from +3 to −1 were calculated, in a supercell of 144 atoms whose images lie 11.6 Å apart. There, at one mean-value k-point, away from Γ, VASP relaxed 13 defect structures with PBEsol, and then, with r²SCAN, the best at each charge that the defect held. A relaxation stops, often at its first step in the second functional, once it is predicted to gain under 4 meV more in the first or 8 meV in the second, and that gain is counted. One that runs out of steps may have up to 50 meV left. The size correction (after Kumagai and Oba) uses a static permittivity of 13.6 to 15.5 by axis.", "Each charge's spin was chosen at a k-point that splits degenerate levels, and in PBEsol unless another came close there, so a higher one may be the true one. Only its likeliest places were calculated, so a lower one may have been missed. Only the nearest neighbours are listed, so longer bonds may be left out. In such a compound of Mo, HSE06's gap may be too wide as well as too narrow, and the levels' depths err with it. The edges' error also passes into the formation energies of charged states, and of those with a shallow or localised carrier.", "The remaining notes are on the crystal's structure and ground state.", "In a wide-gap oxide of Ti, V, Nb, Ta, Mo or W, the gap in r²SCAN is typically 0 to 15% below the measured edge of absorption, by our tests."], "caution": "Some of these results are doubtful; see the notes after them.", "values": {"host_band_gap_eV": 4.0, "stable_charges": [3, 2, 1, 0], "transition_levels": [{"charges": "+3/+2", "above_valence_band_eV": 2.53, "below_conduction_band_eV": 1.48}, {"charges": "+2/+1", "above_valence_band_eV": 2.77, "below_conduction_band_eV": 1.23}, {"charges": "+1/0", "above_valence_band_eV": 3.05, "below_conduction_band_eV": 0.95}], "formation_energy_with_fermi_level_at_valence_band_top_eV": {"+3": -4.14, "+2": -1.61, "+1": 1.16, "0": 4.21}, "formation_energy_with_fermi_level_in_mid_gap_eV": 1.86, "growth_for_these_energies": {"favours_the_defect": "most", "chemical_potentials_from_elements_at_0_K_eV": {"La": -4.79}, "in_equilibrium_with": ["solid La₂O₃ from the Materials Project", "solid La₄Mo₂O₁₁ from the Materials Project"]}, "opposite_growth": {"chemical_potentials_from_elements_at_0_K_eV": {"La": -8.15}, "in_equilibrium_with": ["O₂ gas at 1000 K and 1 bar", "solid La₂Mo₂O₉ (structure by analogy)"], "adds_to_formation_energy_eV": 3.36}, "unpaired_electrons": {"+3": 0, "+2": 1, "+1": 2, "0": null}, "capture_of_a_carrier": {"charge_before": 2, "captures": "hole", "zero_phonon_line_eV": 2.53, "relaxation_energy_eV": 0.41, "mean_phonon_energy_meV": 75, "huang_rhys_factor": 5.6, "classical_barrier_to_nonradiative_capture_eV": 2.69, "emission_peak_if_radiative_eV": 2.11, "emission_width_at_300_K_eV": 0.44}}, "structure": {"origin_choice": 2, "cell": {"a": 5.8, "c": 32.116}, "sites": [["La", "16d", 0, 0.25, 0.0385], ["Mo", "8a", 0, 0.25, 0.375], ["O", "16e", 0.2439, 0, 0.25], ["O", "32g", 0.1667, 0.0816, 0.8398]], "relaxed_in": "r²SCAN", "starting_structure": "a calculated one from the Materials Project"}, "ground_state": {"method": "r²SCAN", "program": "our DFT code", "energy_above_hull_meV_per_atom": 0, "magnetic_order": "none"}, "notes_on_the_results": {"notes": ["Aligned by the mean electrostatic potential, HSE06's valence-band top lies 0.62 eV below r²SCAN's, and its conduction-band bottom 0.33 eV above r²SCAN's, whose gap is 3.05 eV with the supercell's settings. Unless it is said below, a deep level stays put while those edges move, so its depth changes by that edge's shift.", "At a charge of +3, it has 8 O at 2.46 Å. At a charge of +2, with one unpaired electron and 80% of the atoms' spin on four Mo, it has 8 O at 2.46 Å. At a charge of +1, with two unpaired electrons and 81% of the atoms' spin on four Mo, it has 8 O at 2.46 Å. At a charge of 0, with one unpaired electron and 83% of the atoms' spin on four Mo, it has 8 O at 2.45 to 2.49 Å.", "From its element at 0 K, whatever else that would form, it costs 4.79 eV less.", "At a charge of +2 the defect can capture a hole from the valence-band top, which frees 2.53 eV. The atoms then move, by 1.3 amu^½ Å in mass-weighted distance, and give 0.41 eV to phonons, so the emission peaks at 2.11 eV. Of that relaxation, 0.22 eV is the correction for the cell's size, mostly for the ions' polarisation beyond it. The motion and its forces are only those within the cell. By the forces that set off that motion, the phonons' mean energy is 75 meV, and so the Huang–Rhys factor is 5.6. That makes the band 0.41 eV wide at half its height in the cold, and 0.44 eV at 300 K. The two states' parabolas cross 2.7 eV up, which is the classical barrier to capture without light. Any error in HSE06's gap passes into these energies. Stiff modes rule the phonons' mean energy, so the Huang–Rhys factor is a lower bound. The hole is taken from its band's edge, though by this method it first traps itself in this crystal, by 0.57 eV, which would lower the zero-phonon line by as much. In our tests in GaN, this method's emission peaks were 0.15 to 0.9 eV too low.", "Where La has a partly filled d or f shell, its levels are less sure, since r²SCAN misplaces such a shell. The spin isn't settled, since with three unpaired electrons the charge of 0 lies only about 0.01 eV higher than with one.", "These numbers aren't settled, and are only for information. With the Fermi level at the valence-band top, the formation energy came out at 9.11 eV at a charge of −1.", "O₂ is taken as no richer than at 1000 K and 1 bar, and all else is at 0 K. With the Fermi level less than 1.38 eV above the valence-band top its energy is below zero, so it would form until it had pushed the Fermi level back."]}, "run_times": {"this_property": ["Our DFT code, r²SCAN single point (36 atoms, 25 k-points): 23 s on 4 vCPUs (AMD EPYC).", "Our DFT code, HSE06 single point with band energies (36 atoms, 25 k-points, bands at 3 k-points): 5.9 min on 16 vCPUs (AMD EPYC).", "Our DFT code, r²SCAN single point with band energies (36 atoms, 49 k-points, bands at 4 k-points): 15 s on 16 vCPUs (AMD EPYC).", "Our DFT code, r²SCAN DFPT Γ-point phonons, permittivity and Born charges with their ground state (36 atoms, 25 k-points, further k-points of its own for the field's response): 2.3 min on 16 vCPUs (AMD EPYC).", "pydefect, finite-size charge corrections, 17 runs: 2 to 4 s each on 4 vCPUs, summing to 48 s.", "Its runs, timed or not, include those on the perfect crystal, and any on an element, but not those behind its hull of competing phases."]}}